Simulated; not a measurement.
{"formula": "VGa", "space_group": "P4/mmm", "property": "magnetic moments under pressure", "method": {"name": "r²SCAN, from cells of slightly less and more volume with the shape and atoms relaxed, at 0 K", "program": "dft", "known_error": "In our tests of r²SCAN on three strongly magnetic metals, the net moment's fall with pressure was within 12% of the measured one in two of them, but three times too small in YFe₂, and in 29 crystals whose d ln m/d ln V was 1 or more, another meta-GGA found no magnetic order in half, and typically differed by a factor of two in the rest."}, "notes": ["r²SCAN can give V, Cr or Mn moments that are too large, or that the real metal lacks, and may then make it far too soft. In one test, on ten metals in which a third or more of the atoms were of those elements and had at least 1 μB, three bulk moduli were 24 to 43% below the measured ones, and the rest within 18%.", "The remaining notes are on the crystal's structure and ground state.", "r²SCAN can give a metal moments that are too large, or that the real one lacks, and can choose the wrong order.", "r²SCAN's large moments on V made several metals' volumes over 5% too large in our tests."], "caution": "The crystal's structure or ground state is in some doubt; see the notes after the results.", "values": {"log_moment_slope_with_log_volume": 2.16, "hydrostatic_bulk_modulus_GPa": 119}, "structure": {"cell": {"a": 2.726, "c": 3.866}, "sites": [["V", "1a", 0, 0, 0], ["Ga", "1d", 0.5, 0.5, 0.5]], "relaxed_in": "r²SCAN", "starting_structure": "a calculated one from the Alexandria database"}, "ground_state": {"method": "r²SCAN", "program": "dft", "energy_above_hull_meV_per_atom": 0, "magnetic_order": "antiferromagnetic"}, "notes_on_the_results": {"notes": ["With 2% less and more volume (steps of 0.02 in ln V), and the shape and atoms relaxed, in the same magnetic order, the pressure changes by +2.49 and −2.27 GPa, which is a bulk modulus of 119 GPa. Each 1% of volume changes a by 0.40% and c by 0.21%.", "The integral of the spin density's size, which is 1.05 μB per atom, changes by −4.45% when squeezed and by +4.19% when stretched, so d ln m/d ln V is 2.16.", "The remaining notes are on the crystal's structure and ground state.", "Learned potentials relaxed some other structures of this formula and put them higher, and DFT didn't calculate them, so one may still be lower."]}, "run_times": {"this_property": ["r²SCAN relaxation in a fixed cell, 5 runs (4 atoms, 3,456 k-points, spin-polarised, 1 step): 5 to 18 s each on 16 vCPUs, summing to 40 s."]}}